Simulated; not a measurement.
{"formula": "Sr2Rh3PtAs4", "space_group": "P-4m2", "property": "orbital make-up of the electronic states", "method": {"name": "r²SCAN, with Löwdin's projections of the states", "program": "our DFT code", "known_error": "In our tests on 61 crystals, our DFT code and VASP agreed within 0.05 eV on a centre and 1 point on a share nine times in ten, but another choice of orbitals often changes a share by 10 to 60% of itself, and typically moves a centre by 0.1 eV, or by 0.3 for an early metal's d and 0.7 for a metal's p."}, "notes": ["Our DFT code projects the states on free atoms' orbitals, made orthogonal by Löwdin's method, and our own script averages over energy, so counts and shares are approximate.", "A shell's centre is the mean energy of the middle 80% of its filled states, over all its element's atoms, and its marks are the means around their 10% and 90% points. Its count includes its share of the bonds, so a formally empty shell has one too.", "Energies are from the Fermi level, and states are counted down to −12 eV, or −17 for As 4s and As 4p. A shell may have gaps between its marks, so its centre is a mean and needn't be a level. Weight in a distant band can pull a mark far out, and the centre too.", "Densities of states are of both spins, and are converged to about 5%, except beside narrow peaks and in dips. Those at the Fermi level are averaged over about 0.1 eV, so beside a steep edge they take in its tail.", "The rest of the states lies in shells that aren't named, such as most elements' outer s, or in no orbital, as between the atoms. Most metals' empty p shells aren't projected on, so their neighbours' counts and shares take in part of that weight.", "The empty d shell of Sr is projected on for the shares, and not for the counts.", "The d shell of Sr is wide enough to take in part of the neighbours' states, so its weight at the Fermi level can be too high.", "These states are calculated without spin–orbit coupling, which would split Pt 5d."], "structure": {"cell": {"a": 4.413, "c": 9.801}, "sites": [["Sr", "2g", 0, 0.5, 0.2568], ["Rh", "1a", 0, 0, 0], ["Rh", "2g", 0, 0.5, 0.6139], ["Pt", "1b", 0.5, 0.5, 0], ["As", "1c", 0.5, 0.5, 0.5], ["As", "1d", 0, 0, 0.5], ["As", "2g", 0, 0.5, 0.8684]], "relaxed_in": "r²SCAN", "starting_structure": "a calculated one from the Alexandria database"}, "values": {"filled_shells": {"Rh 4d": {"electrons_per_atom": 8.4, "centre_eV": -2.69, "lower_mark_eV": -5.0, "upper_mark_eV": -0.9}, "Pt 5d": {"electrons_per_atom": 9.0, "centre_eV": -3.7, "lower_mark_eV": -5.5, "upper_mark_eV": -1.6}, "As 4s": {"electrons_per_atom": 1.7, "centre_eV": -11.8, "lower_mark_eV": -12.7, "upper_mark_eV": -6.5}, "As 4p": {"electrons_per_atom": 3.7, "centre_eV": -4.07, "lower_mark_eV": -6.1, "upper_mark_eV": -0.8}}, "states_at_the_fermi_level_per_eV_per_atom": 0.57, "mean_states_per_eV_per_atom_in_ranges_from_the_fermi_level": {"−1.5 to 0 eV": 0.62, "−0.3 to 0 eV": 0.66, "0 to 0.3 eV": 0.53, "0 to 1.5 eV": 0.4}, "shares_at_the_fermi_level_percent": {"Rh 4d": 40, "As 4p": 28, "Sr 4d": 12, "Pt 5d": 10, "As 4s": 4, "the rest": 6}, "states_at_the_fermi_level_per_eV_per_atom_of_its_element": {"Sr 4d": 0.34, "Rh 4d": 0.76, "Pt 5d": 0.59, "As 4s": 0.052, "As 4p": 0.4}}, "ground_state": {"method": "r²SCAN", "program": "our DFT code", "energy_above_hull_meV_per_atom": 76, "magnetic_order": "none"}, "notes_on_the_results": {"notes": ["Within 1.5 eV of the Fermi level the density of states, per eV and atom and averaged over about 0.1 eV, is highest (0.71) at −0.25 eV. Within 1.5 eV of the Fermi level it is lowest (0.23) at +1.20 eV."]}, "run_times": {"this_property": ["Our DFT code, r²SCAN single point with density of states, 2 runs (10 atoms, 256 k-points, 1,575-point k-mesh for the density of states): 31 to 33 s each on 16 vCPUs (AMD EPYC).", "Of these, the runs added for the analysis of the shells (methods run: r²SCAN) used 8.8 vCPU-minutes.", "Of these, the runs added for the analysis of the Fermi level (methods run: r²SCAN) used 8.3 vCPU-minutes.", "A calculation may also rest on runs that weren't added for it."]}}